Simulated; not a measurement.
{"formula": "Cu2MgSiSe3S", "space_group": "Cm", "property": "doping limits", "method": {"name": "r²SCAN supercells of the charged native defects, at one k-point, corrected for their size, and set against HSE06's band edges", "program": "VASP 6.6.1, with our DFT code for the band edges and the permittivity, and pydefect 0.10.1 for the correction", "known_error": "Where two crystals' limits differed by 0.75 eV or more, the one with the lower value had reached the higher measured carrier density in 26 of 26 p-type pairs, mostly against three oxides, and 36 of 47 n-type ones, and in wide gaps the limits can be too hopeful by 0.7 eV or more."}, "notes": ["A limit is the Fermi level at which the first of these native defects costs nothing, and says nothing of whether a dopant dissolves or is shallow.", "The remaining notes are on the crystal's structure and ground state.", "r²SCAN puts Cu's and Ag's filled d levels too high, so such a compound's gap is typically 0.6 to 1.1 eV too narrow, and can close."], "caution": "Some of these results are doubtful; see the notes after them.", "structure": {"cell": {"a": 7.922, "b": 7.937, "c": 6.629, "beta": 126.18}, "sites": [["Cu", "4b", 0, 0.2359, 0], ["Mg", "2a", 0.4812, 0, 0.4739], ["Si", "2a", 0.9988, 0, 0.4828], ["Se", "2a", 0.6395, 0, 0.2252], ["Se", "4b", 0.1235, 0.2298, 0.7423], ["S", "2a", 0.0955, 0, 0.2384]], "relaxed_in": "r²SCAN", "starting_structure": "a calculated one from the Open Quantum Materials Database"}, "values": {"host_band_gap_eV": 2.22, "p_type_limit_above_valence_band_eV": 0.15, "n_type_limit_below_conduction_band_eV": 1.25, "growth_for_these_limits": "the best for each doping"}, "ground_state": {"method": "r²SCAN", "program": "our DFT code", "energy_above_hull_meV_per_atom": 20, "magnetic_order": "none"}, "notes_on_the_results": {"notes": ["The limits are from vacancies of Cu, Mg, Si, Se and S; the vacancy of a whole SiSe₃S ion; interstitial Cu, Mg, Si, Se and S; the antisites S on Cu, S on Mg, S on Si, Se on Cu, Se on Mg, Se on Si, Cu on S, Cu on Se, Mg on S, Mg on Se, Mg on Cu, Si on Cu, Si on Mg, Cu on Mg, Cu on Si, Mg on Si, Si on S and Si on Se. Net charges are in brackets, with any spin. With its electrons paired, each is taken at its usual charges, or, if it has none, at growing charges of both signs, up to one that is too great for it, and beyond 4 only as far as its ions' full charges lead. Unpaired electrons are tried where one of those states has a level for them. A listed state needn't be the defect's stable one anywhere in the gap, and at a high charge may include carriers that the host traps beside it. No molecular ion was calculated as an interstitial. The supercell has 48 atoms, and its images lie 10.3 Å apart. There, at one mean-value k-point, away from Γ, VASP relaxed 140 defect structures with PBEsol, and then, with r²SCAN, each defect's best at each charge that it held. A relaxation stops, often at its first step in the second functional, once it is predicted to gain under 4 meV more in the first or 8 meV in the second, and that gain is counted. One that runs out of steps may have up to 50 meV left. The size correction (after Kumagai and Oba) uses a static permittivity of 8.8 to 9.1 by axis.", "Aligned by the mean electrostatic potential, HSE06's valence-band top lies 0.67 eV below r²SCAN's, and its conduction-band bottom 0.09 eV above r²SCAN's, whose gap is 1.46 eV with the supercell's settings. The chemical potentials are bounded by the crystal's competing phases, calculated in our DFT code with r²SCAN at 0 K. Any lower form of its own formula is ignored. These energies put the crystal 20 meV per atom above its competing phases of other formulas, which is within the functional's error, so it is taken as level with them, which narrows the chemical potentials' range or fixes them.", "p-type limit: 0.15 eV, counted from the valence-band top into the gap. With the Fermi level there, Mg on Cu (+) costs nothing. By HSE06's edges that is too near the edge to tell whether p-type doping is hindered. This is with chemical potentials, counted from the elements at 0 K, of 0.00 eV for Cu, −2.36 eV for Mg, −0.53 eV for Si, −0.59 eV for Se and −1.01 eV for S, in equilibrium with elemental Cu, solid Cu₃SiSe₄ from OQMD, solid Mg₂SiS₄ from the Materials Project, solid Mg₂SiSe₄ from the Materials Project and solid MgSe from the Materials Project. The limit depends on how stable solid Cu₃SiSe₄ really is, for which only a predicted structure was used.", "In that growth, with the Fermi level at the valence-band top, the formation energies, in the order in which the donors would pin it, are −0.15 eV for Mg on Cu (+), 0.57 eV for Si on Mg (2+), 1.22 eV for Si on Cu (3+), 1.08 eV for the S vacancy (2+), 0.60 eV for interstitial Cu (+), 1.30 eV for interstitial Mg (2+), 1.47 eV for the Se vacancy (2+), 1.75 eV for Si on Cu (2+, spin 1/2), 4.51 eV for the SiSe₃S vacancy (4+), 2.35 eV for interstitial Si (2+), 1.30 eV for Si on Mg (+, spin 1/2), 2.98 eV for Mg on S (2+), 3.00 eV for Mg on Se (2+), 3.46 eV for S on Si (2+), 1.92 eV for Cu on Se (+), 1.94 eV for Cu on S (+), 2.03 eV for the S vacancy (+, spin 1/2), 2.22 eV for the Se vacancy (+, spin 1/2), 2.33 eV for Se on Cu (+), 2.69 eV for Se on Si (+, spin 1/2), 2.76 eV for Se on Mg (+, spin 1/2), 2.91 eV for interstitial Mg (+, spin 1/2), 3.26 eV for interstitial Si (+, spin 1/2), 3.48 eV for S on Si (+, spin 1/2), 3.85 eV for S on Cu (+), 4.06 eV for Mg on Se (+, spin 1/2) and 4.11 eV for Mg on S (+, spin 1/2). Mg on Cu (+) has 1 S at 2.43 Å and 3 Se at 2.52 Å, where Cu had 1 S at 2.27 Å and 3 Se at 2.42 Å.", "n-type limit: 1.25 eV, counted from the conduction-band bottom into the gap. With the Fermi level there, Cu on Mg (−) costs nothing. This is in the same growth. The limit depends on how stable solid Cu₃SiSe₄ really is, for which only a predicted structure was used.", "In that growth, with the Fermi level at the conduction-band bottom, the formation energies, in the order in which the acceptors would pin it, are −1.25 eV for Cu on Mg (−), −1.05 eV for the Cu vacancy (−), −1.71 eV for the Mg vacancy (2−), −1.00 eV for Mg on Si (2−), −0.66 eV for Cu on Si (2−, spin 1/2), −0.70 eV for Cu on Si (3−), 0.09 eV for the Mg vacancy (−, spin 1/2), 0.82 eV for the Si vacancy (4−), 0.62 eV for the Si vacancy (3−, spin 1/2), 1.18 eV for Se on Mg (4−), 0.90 eV for Se on Mg (3−, spin 1/2), 1.08 eV for S on Mg (3−, spin 1/2), 0.85 eV for Se on Mg (2−), 2.21 eV for Se on Mg (5−, spin 1/2), 1.09 eV for S on Mg (2−), 0.71 eV for Mg on Si (−, spin 1/2), 1.54 eV for the Se vacancy (2−), 3.18 eV for S on Mg (4−), 2.57 eV for Cu on S (3−), 1.74 eV for Si on Se (2−), 2.75 eV for Cu on Se (3−), 1.89 eV for interstitial S (2−), 1.95 eV for the S vacancy (2−), 1.95 eV for Si on S (2−), 2.02 eV for interstitial Se (2−), 2.31 eV for Cu on Se (2−, spin 1/2), 2.71 eV for Cu on S (2−, spin 1/2), 1.48 eV for Se on Mg (−, spin 1/2), 1.84 eV for the S vacancy (−, spin 1/2), 1.85 eV for the Se vacancy (−, spin 1/2), 1.96 eV for S on Mg (−, spin 1/2), 3.98 eV for Mg on S (2−), 2.16 eV for Si on S (−, spin 1/2), 2.31 eV for Cu on Se (−), 2.31 eV for Si on Se (−, spin 1/2), 2.40 eV for Cu on S (−), 2.44 eV for interstitial S (−, spin 1/2), 2.51 eV for interstitial Se (−, spin 1/2) and 5.10 eV for Mg on Se (−, spin 1/2). Where a defect costs more at a greater charge, by these energies it never takes that charge with the Fermi level in the gap. For a lower form of S on Mg (4−), Mg on S (4−), Mg on Se (2−) and Mg on Se (4−) there is only a rough estimate from PBEsol, by which each would pin the Fermi level later. Cu on Mg (−) has 1 S at 2.31 Å and 3 Se at 2.45 to 2.51 Å, where Mg had 1 S at 2.48 Å and 3 Se at 2.59 Å.", "Interstitial Si (4+), interstitial Si (3+), S on Cu (3+), S on Cu (2+), S on Mg (2+), S on Mg (+), Se on Cu (3+), Se on Cu (2+), Se on Mg (2+), Se on Mg (4+), Se on Mg (3+), Se on Si (2+), Cu on S (3+), Cu on S (2+), Cu on Se (3+), Cu on Se (2+), Mg on S (4+), Mg on S (3+), Mg on Se (4+) and Mg on Se (3+) are left out, since each doesn't hold that charge here, and takes electrons from the valence band or from distant atoms. Whether a defect holds a charge was tested only in PBEsol or r²SCAN, so a state that is left out might be held with the Fermi level between r²SCAN's band edge and HSE06's. The p-type limit lies beyond r²SCAN's own band edge, so such a state could pin the Fermi level sooner. A hole or an electron in a wide orbital that is made of a band's own states is taken to move with that band's edge from r²SCAN to HSE06. The formation energies above include that change, which is 1.33 eV for S on Cu (+), 0.67 eV for Se on Mg (+, spin 1/2), 0.67 eV for the Mg vacancy (−, spin 1/2) and 0.67 eV for Mg on Si (−, spin 1/2)."]}, "run_times": {"this_property": ["Our DFT code, r²SCAN single point (8 atoms, 60 k-points): 13 s on 4 vCPUs (AMD EPYC).", "Our DFT code, HSE06 single point with band energies (8 atoms, 100 k-points, bands at 3 k-points): 94 s on 16 vCPUs (AMD EPYC).", "Our DFT code, r²SCAN single point with band energies (8 atoms, 5×5×5 k-mesh, bands at 4 k-points): 16 s on 4 vCPUs (AMD EPYC).", "Our DFT code, r²SCAN DFPT Γ-point phonons, permittivity and Born charges with their ground state (8 atoms, 128 k-points, further k-points of its own for the field's response): 67 s on 16 vCPUs (AMD EPYC).", "pydefect, finite-size charge corrections, 208 runs: 2 to 3 s each on 4 vCPUs, summing to 7.4 min.", "Its runs, timed or not, include those on the perfect crystal, and any on an element, but not those behind its hull of competing phases."]}}